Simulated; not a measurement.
{"material": "Hf(0001) on Ga-ended Ti₂GaC(0001) (211 MAX structure)", "family": "metal films on ceramics with which they would react", "design": {"metal": "Hf(0001)", "substrate": "Ti2GaC(0001):Ga"}, "interface": "Hf(0001) on Ga-ended Ti₂GaC(0001) (211 MAX structure)", "metal_structure": "hcp", "model": "A clean film on a clean face, at 0 K. It is strained to a common cell with at least six of its atoms to a layer, and never to a smaller one or a multiple of that, even where the two lattices match, so it usually meets the face at many different sites. The work of adhesion is the work to part them, or twice the metal's surface energy if that is less. The contact angle follows from it by the Young–Dupré equation.", "method": "r²SCAN+rVV10 with PAW at 450 eV, in the DFT code. The learned potential PET-MAD searched for the face's reconstruction and the film's placing, and DFT relaxed the lowest that it found, with the ceramic's lower half held and the film's outer layers rigid. There is no dipole correction. The metal's surface energy is for the film's own strain, by r²SCAN+rVV10, with its own PAW datasets and a smooth cutoff centred on 330 eV. The crystal was strained in the plane as the film is, and its planes' spacing was relaxed. A slab of eight such planes, with one cell in the plane and so no room to reconstruct, was relaxed, and counted from that crystal. With no strain that method gives 2.16 J/m², against 2.17 at 450 eV in the DFT code. Each material's crystal, the ceramic's surface energy and an insulator's band edges were calculated once beforehand, and aren't among this design's timed runs. The crystals and edges are from the DFT code, and a surface energy whose method isn't given above is from the DFT code.", "check_against_measurements": {"summary": "This method failed its check. On 45 pairs that would react, changes in the work of adhesion were 1.3 J/m² from those of liquid drops, mostly read at second hand, where 0.45 was allowed and predicting none gives 0.94. Under half of the large changes had the right sign. The drops' works were divided by 0.78, for temperature. A real drop lies on the products of its reaction, while this film lies on the unreacted crystal. The angle was not scored, and the height and any barrier are unchecked.", "properties": {}}, "warnings": ["This face's ending names its highest atoms, or an ionic crystal's highest cation, which needn't make up its whole outer plane."], "caution": "Some of these results are doubtful; see the notes after them.", "work_of_adhesion_J_per_m2": 3.84, "work_to_part_J_per_m2": 3.84, "work_to_part_before_sides_relax_J_per_m2": 4.03, "work_to_part_by_PET_MAD_J_per_m2": 3.52, "given_back_as_sides_relax_J_per_m2": {"film": 0.05, "ceramic": 0.15}, "contact_angle_degrees": 45, "metal_surface_energy_J_per_m2": 2.24, "ceramic_surface_energy_mean_of_both_faces_J_per_m2": 2.48, "first_layer_above_highest_ceramic_atom_angstrom": 2.36, "first_layer_to_nearest_ceramic_atom": {"Hf–Ti": {"least_angstrom": 4.63, "mean_angstrom": 4.69, "film_atoms": 7, "film_atoms_near_the_least": 7, "near_means_within_angstrom": 0.35}, "Hf–C": {"least_angstrom": 5.72, "mean_angstrom": 5.82, "film_atoms": 7, "film_atoms_near_the_least": 7, "near_means_within_angstrom": 0.35}, "Hf–Ga": {"least_angstrom": 2.76, "mean_angstrom": 2.8, "film_atoms": 7, "film_atoms_near_the_least": 7, "near_means_within_angstrom": 0.35}}, "in_the_top_angstrom_of_a_cell_of_the_bare_face": "1 Ga", "area_angstrom2": 56.8, "film_principal_strains": [-0.0391, -0.0391], "angle_as_laid_between_film_shortest_in_plane_bond_and_face_shortest_repeat_degrees": 21.8, "k_mesh": [4, 4, 1], "crystals": ["Ti₂GaC is indexed in P63/mmc, with a = 3.061 Å, c = 13.313 Å, as DFT relaxed it. It started from the Materials Project's entry mp-12537, which PET-MAD relaxed first."], "structure_relaxed_by_PET_MAD": {"cell_angstrom": [[-7.653, 2.651, 0.0], [1.531, -7.953, 0.0], [0.0, 0.0, 32.197]], "elements": ["Ti", "Ti", "Ti", "Ti", "Ti", "Ti", "Ti", "C", "C", "C", "C", "C", "C", "C", "Ti", "Ti", "Ti", "Ti", "Ti", "Ti", "Ti", "Ga", "Ga", "Ga", "Ga", "Ga", "Ga", "Ga", "Ti", "Ti", "Ti", "Ti", "Ti", "Ti", "Ti", "C", "C", "C", "C", "C", "C", "C", "Ti", "Ti", "Ti", "Ti", "Ti", "Ti", "Ti", "Ga", "Ga", "Ga", "Ga", "Ga", "Ga", "Ga", "Hf", "Hf", "Hf", "Hf", "Hf", "Hf", "Hf", "Hf", "Hf", "Hf", "Hf", "Hf", "Hf", "Hf", "Hf", "Hf", "Hf", "Hf", "Hf", "Hf", "Hf", "Hf", "Hf", "Hf", "Hf", "Hf", "Hf", "Hf"], "positions_angstrom": [[-1.531, -4.419, 5.5], [-3.062, -1.768, 5.5], [-4.592, 0.883, 5.5], [-6.123, -1.768, 5.5], [-0.001, -1.768, 5.5], [-0.001, -7.07, 5.5], [-4.592, -4.419, 5.5], [-3.062, -5.303, 6.615], [-4.593, -2.652, 6.615], [-6.124, -0.0, 6.615], [-0.001, -5.303, 6.615], [-1.532, -2.652, 6.615], [-3.062, -0.0, 6.615], [-0.001, -0.0, 6.615], [-3.062, -3.535, 7.781], [-4.593, -0.884, 7.781], [-6.124, 1.767, 7.781], [-0.001, -3.535, 7.781], [-1.532, -0.884, 7.781], [-1.532, -6.186, 7.781], [-6.124, -3.535, 7.781], [-1.531, -4.418, 9.956], [-3.061, -1.767, 9.956], [-4.592, 0.884, 9.956], [-6.122, -1.767, 9.956], [0.0, -1.767, 9.956], [0.0, -7.07, 9.956], [-4.592, -4.418, 9.956], [-3.047, -3.548, 12.153], [-4.584, -0.884, 12.136], [-6.114, 1.786, 12.152], [0.001, -3.529, 12.136], [-1.528, -0.882, 12.145], [-1.546, -6.188, 12.153], [-6.123, -3.537, 12.136], [-3.058, -5.302, 13.332], [-4.581, -2.653, 13.261], [-6.123, 0.007, 13.261], [-0.002, -5.309, 13.261], [-1.506, -2.666, 13.298], [-3.082, -0.011, 13.298], [-7.648, 2.677, 13.297], [-1.477, -4.441, 14.46], [-3.022, -1.803, 14.423], [-4.635, 0.855, 14.456], [-6.121, -1.766, 14.394], [0.015, -1.715, 14.422], [-0.048, -7.083, 14.424], [-4.593, -4.363, 14.458], [-2.841, -3.712, 16.685], [-4.505, -1.739, 16.629], [-6.091, 2.043, 16.684], [0.678, -3.034, 16.633], [-1.528, -0.89, 16.65], [-1.795, -6.3, 16.684], [-6.912, -3.165, 16.632], [-8.22, -4.541, 19.021], [-8.801, -7.51, 19.023], [-5.939, -6.526, 19.026], [-9.184, -10.611, 19.079], [-6.414, -9.535, 18.957], [-11.169, -5.592, 18.947], [-3.846, -11.401, 18.947], [-9.408, -5.917, 21.55], [-9.839, -8.956, 21.586], [-7.008, -7.849, 21.553], [-11.815, -4.054, 21.587], [-7.419, -10.867, 21.587], [-4.587, -9.726, 21.483], [-6.535, -4.804, 21.55], [-8.307, -4.543, 24.183], [-8.745, -7.573, 24.183], [-5.902, -6.437, 24.183], [-9.182, -10.603, 24.183], [-6.34, -9.466, 24.183], [-11.15, -5.679, 24.183], [-3.934, -11.36, 24.183], [-9.401, -5.932, 26.697], [-9.838, -8.962, 26.697], [-6.995, -7.825, 26.697], [-11.806, -4.038, 26.697], [-7.433, -10.855, 26.697], [-4.59, -9.719, 26.697], [-6.558, -4.796, 26.697]]}, "structure_relaxed_by_DFT": {"cell_angstrom": [[-7.653, 2.651, 0.0], [1.531, -7.953, 0.0], [0.0, 0.0, 32.197]], "elements": ["Ti", "Ti", "Ti", "Ti", "Ti", "Ti", "Ti", "C", "C", "C", "C", "C", "C", "C", "Ti", "Ti", "Ti", "Ti", "Ti", "Ti", "Ti", "Ga", "Ga", "Ga", "Ga", "Ga", "Ga", "Ga", "Ti", "Ti", "Ti", "Ti", "Ti", "Ti", "Ti", "C", "C", "C", "C", "C", "C", "C", "Ti", "Ti", "Ti", "Ti", "Ti", "Ti", "Ti", "Ga", "Ga", "Ga", "Ga", "Ga", "Ga", "Ga", "Hf", "Hf", "Hf", "Hf", "Hf", "Hf", "Hf", "Hf", "Hf", "Hf", "Hf", "Hf", "Hf", "Hf", "Hf", "Hf", "Hf", "Hf", "Hf", "Hf", "Hf", "Hf", "Hf", "Hf", "Hf", "Hf", "Hf", "Hf"], "positions_angstrom": [[-1.531, -4.419, 5.5], [-3.062, -1.768, 5.5], [-4.592, 0.883, 5.5], [-6.123, -1.768, 5.5], [-0.001, -1.768, 5.5], [-0.001, -7.07, 5.5], [-4.592, -4.419, 5.5], [-3.062, -5.303, 6.615], [-4.593, -2.652, 6.615], [-6.124, -0.0, 6.615], [-0.001, -5.303, 6.615], [-1.532, -2.652, 6.615], [-3.062, -0.0, 6.615], [-0.001, -0.0, 6.615], [-3.062, -3.535, 7.781], [-4.593, -0.884, 7.781], [-6.124, 1.767, 7.781], [-0.001, -3.535, 7.781], [-1.532, -0.884, 7.781], [-1.532, -6.186, 7.781], [-6.124, -3.535, 7.781], [-1.531, -4.418, 9.956], [-3.061, -1.767, 9.956], [-4.592, 0.884, 9.956], [-6.122, -1.767, 9.956], [0.0, -1.767, 9.956], [0.0, -7.07, 9.956], [-4.592, -4.418, 9.956], [-3.048, -3.548, 12.15], [-4.588, -0.885, 12.139], [-6.116, 1.786, 12.149], [0.002, -3.531, 12.139], [-1.53, -0.883, 12.138], [-1.547, -6.189, 12.15], [-6.124, -3.535, 12.139], [-3.06, -5.301, 13.322], [-4.585, -2.647, 13.265], [-6.127, 0.004, 13.265], [0.002, -5.307, 13.265], [-1.508, -2.663, 13.292], [-3.081, -0.012, 13.292], [-7.652, 2.677, 13.293], [-1.488, -4.44, 14.451], [-3.027, -1.801, 14.417], [-4.631, 0.862, 14.45], [-6.121, -1.766, 14.413], [0.015, -1.72, 14.417], [-0.046, -7.08, 14.417], [-4.592, -4.37, 14.452], [-2.819, -3.68, 16.636], [-4.448, -1.639, 16.633], [-6.118, 2.043, 16.636], [0.574, -3.038, 16.634], [-1.529, -0.878, 16.626], [-1.774, -6.328, 16.637], [-6.847, -3.268, 16.633], [-8.235, -4.537, 19.019], [-8.792, -7.517, 19.017], [-5.933, -6.511, 19.018], [-9.184, -10.609, 19.044], [-6.41, -9.543, 18.964], [-11.183, -5.59, 18.962], [-3.84, -11.387, 18.961], [-9.415, -5.919, 21.491], [-9.836, -8.957, 21.529], [-7.008, -7.852, 21.492], [-11.82, -4.048, 21.531], [-7.426, -10.872, 21.531], [-4.591, -9.726, 21.406], [-6.537, -4.8, 21.491], [-8.307, -4.547, 24.161], [-8.744, -7.577, 24.161], [-5.902, -6.44, 24.161], [-9.181, -10.606, 24.161], [-6.339, -9.47, 24.161], [-11.149, -5.683, 24.161], [-3.934, -11.364, 24.161], [-9.4, -5.935, 26.674], [-9.837, -8.965, 26.674], [-6.995, -7.829, 26.674], [-11.805, -4.042, 26.674], [-7.432, -10.859, 26.674], [-4.59, -9.723, 26.674], [-6.558, -4.799, 26.674]]}, "notes_on_the_results": {"warnings": ["To fit the cell, the film's area is reduced by over 5%. The metal's surface energy is that strained film's. The comparison with measurements used unstrained ones, so it doesn't test this one.", "The work to part, the contact angle and any cap on the work of adhesion are the strained film's too. A thick film or a drop would shed the strain, and its values would need a less strained cell.", "By PET-MAD's energies of known phases, these two would react, by 0.04 eV an atom. This is their contact before any new phase has grown."]}, "run_times": ["search of a film's placings with PET-MAD (84 atoms): 70 s on 16 vCPUs (AMD EPYC).", "r²SCAN+rVV10 relaxation of a slab, 5 runs (28 to 84 atoms): 55 to 620 s each on 16 vCPUs (AMD EPYC, Intel Xeon).", "r²SCAN+rVV10 relaxation of a metal's crystal and slab, 2 runs (8 atoms): 35 to 139 s each on 16 vCPUs (AMD EPYC, Intel Xeon)."]}